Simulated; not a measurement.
{"material": "amorphous Si₉₅Li₅ oxide", "nominal_atomic_percent": {"Li": 1.71, "O": 65.81, "Si": 32.48}, "how_its_cells_were_made": "The learned potential PET-MAD-S 1.6 cooled 6 melts of about 100 atoms (starting temperature 4400 to 4500 K) at 97 to 120 K/ps, with its pressure corrected to DFT's, to 45% of their starting temperature, and then to 300 K in a few ps. VASP, in r²SCAN+rVV10 without spin, then relaxed each glass's atoms and volume at 0 K. Springs kept the hot anions from pairing. So fast a quench leaves more disorder than a real glass has, and the composition may really crystallise or unmix.", "cell": "Number 3 of 6. One cell's values scatter about the glass's.", "atoms_in_the_cell": {"Li": 2, "O": 67, "Si": 33}, "structure": {"method": "A learned potential's quench, last relaxed in r²SCAN+rVV10 by our DFT code.", "cubic_cell_side_angstrom": 11.468, "positions_angstrom": {"Li": [[2.64, 8.66, 1.75], [2.52, 6.32, 1.33]], "O": [[3.54, 8.64, 7.79], [6.33, 6.09, 7.7], [2.21, 0.25, 7.78], [4.89, 10.86, 7.8], [4.14, 9.77, 5.48], [7.86, 9.33, 11.36], [2.25, 7.25, 9.57], [3.92, 5.67, 8.5], [6.43, 6.67, 1.29], [3.23, 10.9, 9.96], [6.49, 4.18, 1.83], [4.25, 6.29, 11.12], [2.27, 4.76, 10.27], [2.88, 3.93, 4.46], [8.83, 5.53, 1.53], [7.62, 5.77, 3.63], [5.29, 8.67, 0.18], [10.51, 3.4, 6.88], [11.01, 7.16, 2.36], [2.22, 0.08, 4.79], [1.23, 2.69, 11.17], [11.29, 4.03, 9.38], [8.79, 3.52, 8.65], [1.44, 5.28, 2.69], [10.14, 5.83, 7.98], [3.79, 4.16, 1.99], [9.56, 1.26, 2.98], [0.69, 9.41, 5.27], [0.64, 1.62, 6.3], [9.75, 10.57, 10.05], [5.98, 8.6, 6.88], [5.91, 10.66, 10.18], [5.34, 1.94, 2.1], [0.93, 6.86, 4.62], [8.69, 5.58, 5.9], [9.77, 1.68, 10.38], [1.43, 7.69, 0.7], [1.27, 7.54, 7.1], [11.44, 10.86, 3.23], [0.01, 1.06, 1.24], [9.46, 1.33, 5.56], [4.8, 1.44, 9.42], [10.25, 0.85, 7.99], [1.84, 2.73, 8.52], [4.78, 0.06, 3.71], [3.9, 7.33, 2.02], [1.25, 9.52, 8.82], [8.57, 3.42, 4.26], [10.37, 8.5, 0.12], [1.62, 2.73, 2.36], [7.18, 2.21, 10.27], [8.33, 7.69, 7.56], [5.7, 3.78, 8.77], [8.91, 4.04, 11.09], [0.59, 0.32, 9.86], [4.99, 3.27, 11.3], [10.91, 5.95, 0.05], [6.51, 8.15, 9.41], [10.83, 3.67, 1.34], [2.55, 9.8, 3.3], [10.41, 5.22, 3.95], [10.36, 7.66, 6.03], [7.2, 1.18, 4.0], [9.61, 10.7, 1.28], [5.11, 2.54, 4.63], [4.73, 4.44, 6.36], [3.25, 2.25, 6.42]], "Si": [[9.37, 6.69, 6.85], [11.36, 7.37, 0.75], [8.68, 1.81, 4.21], [0.18, 6.11, 3.4], [10.46, 0.46, 9.56], [1.21, 10.42, 4.13], [4.95, 7.23, 0.86], [0.46, 7.88, 5.76], [4.63, 9.48, 6.98], [1.31, 3.55, 9.81], [5.66, 2.69, 9.95], [6.76, 7.63, 7.9], [9.41, 9.76, 11.43], [4.69, 11.31, 9.35], [2.07, 8.22, 8.31], [10.54, 1.79, 6.68], [0.54, 2.57, 1.14], [1.81, 10.99, 9.16], [3.21, 6.02, 9.9], [6.43, 9.2, 10.65], [5.19, 4.97, 7.82], [8.85, 5.01, 4.4], [8.65, 2.82, 10.1], [1.97, 1.74, 7.23], [3.56, 10.69, 4.32], [2.45, 4.01, 2.91], [5.14, 3.41, 1.43], [5.64, 1.43, 3.61], [3.99, 3.31, 5.48], [10.19, 4.24, 8.22], [9.92, 4.8, 0.61], [10.5, 0.22, 2.19], [7.3, 5.57, 2.05]]}}, "density": {"method": "The volume that VASP's r²SCAN+rVV10 gave after the learned potential's quench.", "known_error": "It was 4% from the measured density (root mean square) in 45 oxide glasses and dense films.", "g_per_cm3": 2.22}, "thermal_conductivity": {"method": "Calculated by the harmonic theory of Allen and Feldman, in r²SCAN+rVV10 without spin, by our plane-wave PAW DFT code. That relaxed the cell's atoms again at its volume, to 0.003 eV/Å, and found its force constants by perturbation theory, at 500 eV and Γ. They were interpolated to 4×4×4 wavevectors, with the long-ranged forces of the Born charges. A mode's diffusivity sums its couplings to the others by the heat flux, and we gave that sum's delta function a Gaussian's standard deviation of 1.5 meV, which is four spacings of the lower half of the modes. The modes have Bose–Einstein statistics, and the structure is frozen at every temperature. Anharmonicity, the long free paths of sound waves, any electrons' heat and a film's interfaces are left out.", "known_error": "It usually reads low, and it failed its check on films. For about 55 bulk oxide glasses at room temperature, it gave a median 0.8 of the measured value, and 0.65 to 1.1 for eight in ten. About a quarter of those were measured as diffusivities, which we multiplied by our own heat capacities. For 19 oxide and nitride films the median was 0.8 too, but that range was 0.5 to 1.6, and it predicted the changes between one laboratory's films no better than assuming none. In–Zn and In–Ga–Zn oxides read 0.45 to 0.75, and no oxide of Hf or Zr could be checked. Other temperatures are nearly unchecked, and the cold values can be much lower still, as Si₃N₄'s was at 100 K.", "at_300_k_w_per_m_k": 1.07, "along_x_y_and_z_at_300_k_w_per_m_k": [1.18, 1.07, 0.955], "by_temperature_w_per_m_k": {"100 K": 0.544, "150 K": 0.754, "200 K": 0.896, "250 K": 0.996, "300 K": 1.07, "400 K": 1.17, "500 K": 1.23, "600 K": 1.27}}, "dielectric_response": {"method": "Perturbation theory in r²SCAN+rVV10 by our DFT code, on a shifted 2×2×2 mesh, with the ions' part from the harmonic modes at Γ. One soft mode can dominate that part in a cell.", "known_error": "These weren't themselves checked against measurements. In 356 oxide cells both constants were a median 2% above those of a method in VASP, whose static constant erred by about 25% against measured oxides. That one was 1.6 to 1.8 times too high for five of nine films with much La or Zr, and only 0.4 to 0.6 of the four highest measured constants, those of Nb₂O₅, SrTa₂O₆, LaLuO₃ and a bismuth borate.", "electronic_dielectric_constant": 2.15, "static_dielectric_constant": 3.88, "mean_born_charges_e": {"Li": 1.0, "O": -1.63, "Si": 3.24}}, "run_times": ["r²SCAN+rVV10 relaxation, perturbation theory with a field and Allen–Feldman sums in our DFT code (102 atoms): 451 s on 16 vCPUs (AMD EPYC)."]}